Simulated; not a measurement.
{"film": "amorphous In–Zn oxide (In:Zn = 1:1)", "defect": "one added H", "method": "Plane-wave PAW DFT in VASP 6.6.1, with the potentials In_d, Ga_d_GW, Zn, O and H, at 450 eV, in a periodic amorphous cell of about 72 metal atoms, made self-consistent at the one k-point (¼, ¼, ¼). Each run begins with a rough one in PBEsol, which in a charged cell gives a BRMIX warning, as it starts from neutral atoms. Every run is a single point at a structure that r²SCAN relaxed in our DFT code, in a cell that a learned potential had quenched. A defect's structure is a minimum from a search about one site. It needn't be the lowest there, nor its charge the stable one. The cell has one defect for about 100 O, and a uniform background cancels any charge. Its O are matched to the perfect film's by the least movement, which also names any vacant site, and a distance from the defect is from the nearest of that site and its H. r²SCAN and LAK are meta-GGAs, and HSE06 is a screened hybrid. A shift is a core electron's binding energy, as XPS sees it, less its element's mean in the perfect cell. An initial-state shift has no hole, and is that of the depth of r²SCAN's 1s level, for the metals too. A shift with the hole comes from the cost in total energy of taking an electron from one atom's O 1s, In 3d, Ga 2p or Zn 2p shell and out of the cell, while the valence electrons relax, without spin, and the atoms and the other core electrons are held. That cost less the 1s level's depth is set against its mean over eight O, or two atoms of that metal, drawn at random from the perfect cell, and the difference is added to the initial-state shift. A defect's cell is aligned with the perfect one on the levels of the half of the atoms that lie furthest from the defect. The atoms described are any hydroxyl's O, the nearest metal to any H on metal and, where electrons are trapped, the nearby metal or pair of metals whose spheres gain most s electrons in r²SCAN. Beside an H, those must also match the metals that hold the electrons in our DFT code. If that leaves no O or no metal, the most changed one is added, which is that within 4 Å whose 1s level the defect moves most, up or down. In, Ga and Zn count as bonded to O within 2.65, 2.35 and 2.5 Å, and to H within 2.45, 2.2 and 2.25, and H to O within 1.3.", "film's_making": "The film is modelled by 7 cubic, periodic and stoichiometric cells of 162 atoms, with no surface and no hydrogen of their own. A learned potential cooled each from a melt, at 10 K/ps from 1,900 to 700 K, at no pressure. 5 more of this film's cells were dropped for beginning to crystallise. r²SCAN relaxed the cells to zero pressure, though a cube keeps a shear stress of about 1 GPa, and aged them: it put a vacancy (neutral, and +2) or a proton at each O, or a hydride beside each metal atom, relaxed, undid that and relaxed again, and kept any form that was over 0.04 eV lower with no O–O or metal–metal bond. A wider search can still find lower ones. A sputtered or ALD film isn't made so, and its structure may differ.", "known_errors": "An initial-state shift can have the wrong sign beside a defect: in our first 450 or so defects, r²SCAN's hole added 0.4 to 1.0 eV at a hydroxyl, and took 0.3 to 1.0 eV from a metal with trapped electrons, 0.2 ± 0.1 from a hydride's metal and 0.1 ± 0.2 from an O beside a vacancy. Beside a charged defect that was alone, with no free carriers, the shifts would be roughly 0.2 eV higher for each positive charge and lower for each negative one, which can be 100% of them, and that isn't added. The few drawn atoms leave the zero of the shifts with a hole unsure by about 0.04 eV, or 8% of a shift of 0.5 eV. In five defects' cells, a cutoff of 600 eV or four k-points moved r²SCAN's shifts by at most 0.01 eV, or 2% of their mean size. Between gases, such shifts were within about 5% of those of PySCF with all electrons, though each metal had only two or three gases. No larger cell was tried, and no second code has repeated a film.", "lab_check": "Against hydroxyls' measured O 1s shifts in eight crystalline hydroxides and oxyhydroxides, r²SCAN's were 14% (0.16 eV) off on average, mostly too small, which passes our bar of 25%. LAK's and HSE06's were 12% off. In amorphous InGaZnO₄, ZnGa₂O₄ and ZnAl₂O₄, seven separations of O 1s from a metal's line, less the same in that metal's own oxide, were 92% (0.23 eV) off in r²SCAN, which misses that bar, though the sources themselves scatter by 0.1 to 0.3 eV. The shifts of metal–metal bonds in GaSe and InSe had the right sign and were 33% too small, but are too few for a test. No shift at a vacancy or a hydride was checked.", "series": "XPS shifts: added H atoms in amorphous In–Zn oxide (In:Zn = 1:1)", "cell": {"name": "cell 4, site 161", "atoms_with_no_defect": "In36 Zn36 O90", "side_Å": 12.76, "film's_density_g/cm³": 6.32}, "charge": "−1", "hydrogen_is": "H on metal", "atoms_within_4_Å_of_the_defect_or_described_below,_by_their_numbers_in_this_cell,_xyz_in_Å": "H 162: 0.00 0.00 0.00; In 10: 1.56 0.91 0.06; Zn 57: -2.01 -0.47 0.99; O 96: -1.80 -1.57 -0.62; O 115: 2.00 -0.35 1.77; Zn 44: 0.64 -1.73 2.03; O 104: -1.70 1.66 -1.42; O 101: 0.64 2.58 1.05; Zn 54: -2.36 -0.14 -1.71; O 158: 1.03 0.87 -2.62; Zn 53: -0.33 -2.77 -0.99; Zn 64: 1.95 -1.01 -2.16; O 75: -1.27 -1.43 2.52; O 83: -2.58 1.29 1.33; In 34: -1.51 2.83 0.41; O 72: 3.13 -0.38 -0.77; O 74: 0.60 -3.16 0.71; O 161: 0.34 -2.01 -2.62; O 102: 2.66 2.62 -0.87; In 16: -0.54 2.65 -2.81; In 21: -0.25 -0.34 -3.96", "about_this_form": ["This form came from a search for H on metal, which usually isn't the lowest at this charge: in r²SCAN a hydroxyl beside a metal–metal bond is often lower.", "The film doesn't go back once this defect is undone, so its changes include a lasting rearrangement."], "atoms": [{"line": "O 1s of atom 72", "is": "the most changed O within 4 Å", "neighbours_(and_how_many_O_each_metal_has)": "Zn at 1.93 Å (4 O), In at 2.19 Å (4 O), In at 2.31 Å (6 O), In at 2.36 Å (7 O)", "from_the_defect_Å": 3.24, "in_the_perfect_film": "Zn at 1.92 Å (4 O), In at 2.15 Å (5 O), In at 2.39 Å (6 O), In at 2.41 Å (6 O)", "moved_from_there_Å": 0.14, "initial-state_shift_in_r²SCAN_eV": -0.43, "of_which_the_change_from_the_perfect_film_eV": -0.16, "shift_with_the_hole_eV": {"r²SCAN": -0.52, "LAK": -0.51, "HSE06": -0.54}}, {"line": "In 3d of atom 10", "is": "the nearest metal to an H on metal", "neighbours": "O at 2.15, 2.17, 2.19 and 2.24 Å; H at 1.80 Å; nearest metal Zn at 2.96 Å", "from_the_defect_Å": 1.8, "in_the_perfect_film": "O at 2.08, 2.11, 2.15, 2.18 and 2.22 Å; nearest metal In at 3.16 Å", "moved_from_there_Å": 0.73, "initial-state_shift_in_r²SCAN_eV": -0.12, "of_which_the_change_from_the_perfect_film_eV": 0.02, "shift_with_the_hole_eV": {"r²SCAN": -0.29, "LAK": -0.3, "HSE06": -0.35}}], "other_atoms_within_4_Å": {"columns": "the atom (and its neighbours), its distance from the defect in Å, its initial-state shift in r²SCAN, and the change in that from the perfect film, in eV", "rows": ["Zn 57 (4 O) 2.29 -0.11 0.03", "O 96 (Zn4) 2.47 -0.15 -0.16", "O 115 (In2Zn2, was InZn2) 2.69 -0.42 0.08", "Zn 44 (4 O) 2.74 -0.28 0.21", "O 104 (In3Zn) 2.77 0.16 0.01", "O 101 (In4) 2.86 -0.21 -0.10", "Zn 54 (4 O) 2.92 0.15 0.03", "O 158 (In3Zn) 2.95 -0.26 0.04", "Zn 53 (4 O) 2.96 -0.05 -0.04", "Zn 64 (4 O) 3.08 0.15 0.13", "O 75 (Zn4) 3.16 0.30 0.07", "O 83 (In2Zn) 3.18 -0.69 -0.10", "In 34 (6 O) 3.23 -0.23 -0.02", "O 74 (In2Zn2) 3.30 0.02 -0.01", "O 161 (InZn3) 3.32 0.10 0.03", "O 102 (In4) 3.83 0.01 0.05", "In 16 (6 O) 3.90 0.17 0.10", "In 21 (5 O) 3.98 0.14 0.07"]}, "initial-state_shifts_in_r²SCAN_of_the_cell's_90_O": {"mean_change_from_the_perfect_film_of_the_11_within_4_Å_eV": -0.02, "greatest_eV": {"here": 0.69, "at_the_same_sites_in_the_perfect_film": 0.66}, "number_over_+0.8_eV": {"here": 0, "at_the_same_sites_in_the_perfect_film": 0}}, "rough_addition_to_the_shifts_beside_the_defect_if_it_were_alone,_with_no_background_or_free_carriers,_as_a_point_charge_in_the_film's_calculated_static_permittivity_eV": -0.18, "mean_seconds_for_one_hole_on_16_vCPUs,_with_the_last_two_starting_from_r²SCAN's_orbitals": {"the start in PBEsol": 138, "r²SCAN": 335, "LAK": 302, "HSE06": 1491}, "run_times": ["r²SCAN ground state, with core levels and field gradients, in VASP, 2 runs (162 to 163 atoms): 439 to 697 s each on 16 vCPUs (AMD EPYC, Intel Xeon).", "single points with a core hole in r²SCAN, then LAK, then HSE06, in VASP, 2 runs (163 atoms): 2,259 to 2,275 s each on 16 vCPUs (AMD EPYC).", "LAK ground state, with core levels and field gradients, in VASP (163 atoms): 639 s on 16 vCPUs (Intel Xeon).", "HSE06 ground state, with core levels and field gradients, in VASP (163 atoms): 4,195 s on 16 vCPUs (Intel Xeon)."]}